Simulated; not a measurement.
{"formula": "Er2CdS4", "space_group": "Fd-3m", "property": "relaxed structure and ground state", "method": {"name": "vdW-DF2", "program": "VASP 6.6.1", "in_general": "The crystal is relaxed with density functional theory in VASP, a plane-wave PAW code, using vdW-DF2, a nonlocal van der Waals functional, with spin. DFT starts from a learned potential's guess (PET-MAD or PET-OMat) where that lies near the starting structure, and from the starting structure too where the guess goes far. A few collinear magnetic orders are tried wherever a moment survives, and the relaxation keeps the starting symmetry unless such an order lowers it. All this is at 0 K, for perfectly ordered crystals, without zero-point energy, spin–orbit coupling or a Hubbard U. VASP gives the energies, forces and stresses, and our own optimiser moves the atoms and the cell, with the stress corrected for the finite cutoff.", "caveats": ["Holding 4f in the core can leave false steps in formation energy against La and Lu, which keep it in the valence. We haven't measured them in vdW-DF2. A frozen 4f shell overstates the lanthanides' contraction. In our r²SCAN tests against measured cells, insulators' volumes were typically 2% too large with Pr or Nd and 1 to 2% too small with Dy to Tm, against 0.5% too large with Y, La or Lu.", "Our PAW files hold the 4f electrons of Er in the core, as those of a trivalent ion, so its 4f moments and levels are left out unless a method treats that shell by name."]}, "notes": ["Er is calculated as trivalent, with its 4f electrons held in the core, so their moment and levels are left out.", "Holding 4f in the core can leave false steps in formation energy against La and Lu, which keep it in the valence. We haven't measured them in vdW-DF2. A frozen 4f shell overstates the lanthanides' contraction. In our r²SCAN tests against measured cells, insulators' volumes were typically 2% too large with Pr or Nd and 1 to 2% too small with Dy to Tm, against 0.5% too large with Y, La or Lu."], "structure": {"origin_choice": 2, "cell": {"a": 11.435}, "sites": [["Er", "16c", 0, 0, 0], ["Cd", "8b", 0.375, 0.375, 0.375], ["S", "32e", 0.2415, 0.2415, 0.2415]], "relaxed_in": "vdW-DF2", "starting_structure": "a measured one from the Crystallography Open Database", "before_relaxation": {"space_group": "Fd-3m", "origin_choice": 2, "cell": {"a": 11.1}, "sites": [["Er", "16c", 0, 0, 0], ["Cd", "8b", 0.375, 0.375, 0.375], ["S", "32e", 0.2409, 0.2409, 0.2409]]}}, "values": {"volume_Å3_per_atom": 26.7, "density_g_per_cm3": 5.11, "formation_energy_eV_per_atom": -1.841, "band_gap_eV": 1.17, "least_direct_gap_eV": 1.17, "magnetic_order_without_4f_moments": "none"}, "measured": ["Measured at an unlisted temperature: a = 11.100 Å (Tomas et al., Materials Research Bulletin 13, 857, 1978; COD 1525393). The relaxed volume is 9.3% larger. In the measured cell, the relaxed fractional coordinates put every atom within 0.02 Å of its measured place."], "notes_on_the_results": {"notes": ["Relaxed Er₂CdS₄: space group Fd-3m, 14 atoms in the primitive cell, 26.70 Å³ per atom, 5.11 g/cm³", "Neighbours: Er has 6 S at 2.76 Å [ErS₆ octahedron, angles 86 to 94°]. Cd has 4 S at 2.64 Å [CdS₄ tetrahedron]. S has 1 Cd at 2.64 Å and 3 Er at 2.76 Å.", "Formation energy: −1.841 eV per atom, from hcp Er (space group P6_3/mmc), hcp Cd (space group P6_3/mmc) and orthorhombic S₈ (space group Fddd).", "Magnetism: no moments survive from a start with parallel spins. Er's 4f moment is left out, since its 4f electrons are held in the core.", "Band gap (vdW-DF2): 1.17 eV, direct, at Γ."]}, "run_times": {"this_calculation": ["VASP, vdW-DF2 single point, 2 runs (14 atoms): 43 s (16 k-points, spin-polarised, light settings) and 54 s (4×4×4 k-mesh) on 16 vCPUs (Intel Xeon).", "The learned potential PET-OMat, finite-difference Hessian to precondition DFT's relaxation (14 atoms): 21 s on 4 vCPUs (AMD EPYC).", "VASP, vdW-DF2 relaxation (14 atoms, 16 k-points, 3 steps): 1.7 min on 16 vCPUs (Intel Xeon).", "VASP, vdW-DF2 single point with band energies (14 atoms, 3×3×3 k-mesh, bands at 24 k-points): 1.8 min on 16 vCPUs (AMD EPYC).", "Together these used 83 vCPU-minutes."]}}